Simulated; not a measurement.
{"formula": "Hf2WPd", "space_group": "P4/mmm", "property": "optical response and colour of a metal", "method": {"name": "r²SCAN", "program": "dft", "known_error": "In our tests on 21 metals, its reflectance near 633 nm missed the measured one by 4 percentage points in the median, but by 19 to 28 in copper, TiN and AuAl₂, and in an earlier test by 38 in VN."}, "notes": ["The spectrum is that of independent particles, without local fields or spin–orbit coupling. The free electrons' damping isn't calculated, but taken as 0.1 eV. The transitions between bands are smeared by 0.1 eV, and their lifetimes, which would smooth peaks and dips, are left out.", "A reflectance is a flat surface's at normal incidence, and the colour is that of its mirror reflection in daylight. They and ε are means over polarisations. The film is free-standing and has that mean ε, and the sunlight is AM1.5G. The sphere is far smaller than the wavelength, and a value for a range is a mean over photon energy.", "The lowest plasmon is taken as the first energy at which ε₁ rises through zero with an ε₂ under 2, or under 5 if that zero is sharp. The strongest peak of energy loss can lie far higher. Over 8 eV ε₁ often grazes zero, so the plasmon can be many eV wide, and another zero could have counted. Its energy hasn't been tested against measurement."], "values": {"unscreened_plasma_energy_of_free_electrons_eV": 4.96, "least_unscreened_plasma_energy_over_polarisations_eV": 4.12, "polarisation_of_plasmon_and_onset": "across c", "lowest_plasmon_eV": 13.36, "interband_onset_eV": null, "reflectance_percent": {"450 nm": 55, "550 nm": 54, "633 nm": 53, "650 nm": 53}, "permittivity_at_633_nm": {"ε1": 2.7, "ε2": 22}, "interband_ε2": {"0.5 eV": 55, "0.75 eV": 46, "1 eV": 31, "1.25 eV": 26, "1.5 eV": 20, "2 eV": 21, "3 eV": 14, "5 eV": 13}, "colour_CIELAB": {"L*": 78, "a*": -2, "b*": 0, "C*": 2}, "sunlight_absorbed_by_an_opaque_piece_percent": 41, "daylight_through_a_10_nm_film_percent": 20, "width_of_hyperbolic_range_eV": 0.0, "absorption_of_a_small_sphere_in_water_um2_per_um3": {"400 to 700 nm": 14, "700 to 1350 nm": 5.7}, "mean_interband_ε2_from_800_to_2500_nm": 34}, "structure": {"cell": {"a": 3.316, "c": 6.6}, "sites": [["Hf", "2g", 0, 0, 0.2424], ["W", "1c", 0.5, 0.5, 0], ["Pd", "1d", 0.5, 0.5, 0.5]], "relaxed_in": "r²SCAN", "starting_structure": "a calculated one from the Alexandria database"}, "ground_state": {"method": "r²SCAN", "program": "dft", "energy_above_hull_meV_per_atom": 74, "magnetic_order": "none"}, "notes_on_the_results": {"notes": ["The free electrons' plasma energy is 4.96 eV (5.3 across c and 4.1 along c). The plasmon is given for light polarised across c, where the crystal conducts best. That polarisation's ε₁ first rises through zero at 1.52 eV, but with an ε₂ of 21 that is too damped to count as a plasmon. The lowest zero that is sharp, or has little loss, is the plasmon at 13.36 eV.", "For light polarised across c, the ε₂ of the transitions between bands is already over 1 at 0.3 eV, the lowest energy that is looked at, so no onset is given. A clear window, in which it stays under 1 just above the plasmon, is looked for only where the plasmon lies under 5 eV.", "At 633 nm, by axis, ε is 1.2 + 25i across c and 5.9 + 15i along c. Depending on the polarisation, it reflects 57% across c and 44% along c, a contrast of 13 points.", "The absorption of a small sphere of it in water has no strong, clear peak between 0.5 and 5 eV, but rises to 41 μm² per μm³ by 5 eV. The sphere's plasmon needs ε₁ near −3.5 and a small ε₂.", "From 2.13 eV to 3.09 eV, ε₁ is negative for one polarisation and positive for another, and that is the widest of several such stretches. But to count as hyperbolic it has to be larger in size than ε₂ in both, and no such range is 0.05 eV wide. Within that stretch it comes nearest at 2.64 eV, where ε is −4.4 + 18i across c and 5.1 + 20i along c."]}, "run_times": {"this_property": ["r²SCAN single point with independent-particle optics (4 atoms, 810 k-points, 405-point k-mesh for the optics, 86 bands, k·p interpolation between the k-points): 42 s on 4 vCPUs (AMD EPYC)."]}}